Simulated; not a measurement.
{"formula": "HfSnSe3", "space_group": "Pnma", "property": "band gap under pressure", "method": {"name": "r²SCAN+rVV10, from cells of slightly less and more volume with the shape and atoms relaxed, at 0 K", "program": "dft", "known_error": "In our tests of r²SCAN on nine mostly stiff crystals without moments, the gap's dE/d ln V was on average 1.0 eV from the measured one and its dE/dP 7 meV per GPa, though a soft crystal's error per GPa can be many times that."}, "notes": ["Its molecules, chains or layers are only weakly bound to one another, so the modulus, and any slope per GPa, is rough.", "The slopes leave out spin–orbit coupling, which can change them."], "caution": "The crystal's structure or ground state is in some doubt; see the notes after the results.", "values": {"gap_slope_with_pressure_meV_per_GPa": -99.6, "gap_slope_with_log_volume_eV": 2.63, "least_direct_gap_slope_with_log_volume_eV": 2.44, "hydrostatic_bulk_modulus_GPa": 26.4}, "structure": {"cell": {"a": 9.642, "b": 3.829, "c": 14.541}, "sites": [["Hf", "4c", 0.1577, 0.25, 0.0504], ["Sn", "4c", 0.0502, 0.25, 0.6664], ["Se", "4c", 0.0175, 0.25, 0.8912], ["Se", "4c", 0.1723, 0.25, 0.4906], ["Se", "4c", 0.2646, 0.25, 0.218]], "relaxed_in": "r²SCAN+rVV10", "starting_structure": "a calculated one from the Alexandria database"}, "ground_state": {"method": "r²SCAN+rVV10", "program": "dft", "energy_above_hull_meV_per_atom": 1, "band_gap_eV": 1.01, "band_gap_with_spin_orbit_eV": 0.99, "magnetic_order": "none"}, "notes_on_the_results": {"notes": ["With 2% less and more volume (steps of 0.02 in ln V), and the shape and atoms relaxed, the pressure changes by +0.58 and −0.48 GPa, which is a bulk modulus of 26.4 GPa. Each 1% of volume changes a by 0.42%, b by 0.12% and c by 0.46%.", "The r²SCAN+rVV10 gap changes by −55 meV when squeezed and by +50 meV when stretched, so dE/d ln V is 2.63 eV and dE/dP is −99.6 meV per GPa.", "The least direct gap changes by −51 meV when squeezed and by +47 meV when stretched, so its dE/d ln V is 2.44 eV and its dE/dP is −92.5 meV per GPa.", "The remaining notes are on the crystal's structure and ground state.", "At its size, the gap in r²SCAN+rVV10 is typically 20 to 40% too narrow, by our tests, and can be under half the real one."]}, "run_times": {"this_property": ["r²SCAN+rVV10 relaxation in a fixed cell, 6 runs (20 atoms, 72 k-points): from 11 s (1 step) to 39 s (4 steps) on 16 vCPUs, summing to 3.1 min.", "r²SCAN+rVV10 single point with band energies, 3 runs (20 atoms, 20 k-points, bands at 29 k-points): 12 to 14 s each on 16 vCPUs, summing to 39 s.", "Together these used 60 vCPU-minutes."]}}